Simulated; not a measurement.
{"formula": "MgFe2O4", "space_group": "Imma", "property": "relaxed structure and ground state", "method": {"name": "r²SCAN+D4", "program": "dft", "in_general": "The crystal is relaxed with density functional theory in a plane-wave PAW code, using r²SCAN+D4, with spin. That is r²SCAN, a meta-GGA functional, with the D4 correction for dispersion forces. DFT starts from a learned potential's guess (PET-MAD or PET-OMat) where that lies near the starting structure, and from the starting structure too where the guess goes far. A few collinear magnetic orders are tried wherever a moment survives, and the relaxation keeps the starting symmetry unless such an order lowers it. All this is at 0 K, for perfectly ordered crystals, without zero-point energy, spin–orbit coupling or a Hubbard U. D4 adds an attraction between pairs of atoms, whose strength goes by their elements, their numbers of neighbours and their estimated charges, and a term for triples. For many elements the pairs' strength can change abruptly with the number of neighbours, which put steps of up to 40 meV per atom in the energies of their measured crystals as we scaled the cells. Such steps turned up with Be, Na, Mg, K, Ca, Cr, Mn, Fe, Co, Ni, Rb, Sr, Tc, Ru, Pd, In, Sn, Cs, Ba, Eu, Re, Os, Tl and Pb, though seldom with some of them. Smaller ones, of up to about 7 meV per atom, also turned up with some of the other elements, most often Mo and W.", "caveats": ["The real crystal is a cubic spinel that is mostly inverse, with Mg and Fe mixed on the octahedral sites. This is an ordered model of the wholly inverse one, in Imma, whose a and b axes lie at 45° to the cube's."]}, "notes": ["The dispersion term of r²SCAN+D4 can change abruptly with an atom's number of neighbours. As we scaled measured crystals' cells, this put steps of up to 29 meV per atom in the energies of some with Mg, and of up to 39 meV per atom in the energies of some with Fe. We didn't check this crystal or its elements' references for such a step. One could make its cell and energy wrong."], "structure": {"cell": {"a": 5.878, "b": 5.911, "c": 8.308}, "sites": [["Mg", "4a", 0, 0, 0], ["Fe", "4c", 0.25, 0.25, 0.25], ["Fe", "4e", 0, 0.25, 0.6204], ["O", "8h", 0, 0.0124, 0.2492], ["O", "8i", 0.2413, 0.25, 0.0125]], "relaxed_in": "r²SCAN+D4", "starting_structure": "a guess, made by putting its elements into the structure of NiFe2O4 from the Materials Project", "before_relaxation": {"space_group": "Imma", "cell": {"a": 5.936, "b": 5.939, "c": 8.341}, "sites": [["Mg", "4a", 0, 0, 0], ["Fe", "4c", 0.25, 0.25, 0.25], ["Fe", "4e", 0, 0.25, 0.6225], ["O", "8h", 0, 0.0135, 0.2477], ["O", "8i", 0.2404, 0.25, 0.0084]]}}, "values": {"volume_Å3_per_atom": 10.31, "density_g_per_cm3": 4.6, "formation_energy_eV_per_atom": -2.119, "band_gap_eV": 0.74, "least_direct_gap_eV": 1.23, "magnetic_order": "ferrimagnetic", "net_spin_moment_μB_per_formula_unit": 0.0, "largest_atomic_spin_moment_μB": 3.79}, "notes_on_the_results": {"notes": ["Relaxed MgFe₂O₄: space group Imma, 14 atoms in the primitive cell, 10.31 Å³ per atom, 4.60 g/cm³", "Neighbours: Mg has 6 O (4 at 2.05 and 2 at 2.07 Å) [MgO₆ octahedron, angles 86 to 94°]. Fe1 has 6 O (2 at 1.97 and 4 at 2.03 Å) [FeO₆ octahedron]. Fe2 has 4 O (2 at 1.88 and 2 at 1.89 Å) [FeO₄ tetrahedron]. O1 has 3 Fe (1 at 1.89 and 2 at 2.03 Å) and 1 Mg at 2.07 Å. O2 has 2 Fe at 1.88 and 1.97 Å and 2 Mg at 2.05 Å. The shortest Fe–Fe distance is 2.94 Å, Mg–Fe 2.94 Å and Mg–Mg 2.96 Å.", "Formation energy: −2.119 eV per atom, from hcp Mg (space group P6_3/mmc), ferromagnetic bcc Fe (space group Im-3m) and O₂ molecules.", "Magnetism: ferrimagnetic, with no net moment. Spins are parallel out to 2.94 Å, and opposed in all of the Fe1–Fe2 pairs at 3.41 Å and in all at 3.47 Å. The moments within atomic spheres, whose radii are about 0.4 of each atom's shortest bond and so grow with it, are Fe1 3.79, Fe2 −3.61, O1 0.05, O2 −0.05 μB.", "This is the lowest state found from 13 collinear starts. On the structure relaxed from parallel spins, rougher runs with fewer k-points give the states these energies in meV per Fe, by the share of pairs that are opposed: this order (none of Fe1–Fe1 at 2.97 Å, all of Fe1–Fe2 at 3.43 Å, all at 3.49 Å and none of Fe2–Fe2 at 3.57 Å), −298; none of Fe1–Fe1 at 2.97 Å, all of Fe1–Fe2 at 3.43 Å, half at 3.49 Å and half of Fe2–Fe2 at 3.57 Å, −225; none of Fe1–Fe1 at 2.97 Å, none of Fe1–Fe2 at 3.43 Å, all at 3.49 Å and all of Fe2–Fe2 at 3.57 Å, −198; all of Fe1–Fe1 at 2.97 Å, half of Fe1–Fe2 at 3.43 Å, half at 3.49 Å and none of Fe2–Fe2 at 3.57 Å, −174; parallel, 0. With each relaxed and with the full k-points, this state lies 322 meV per Fe below parallel spins. The list leaves out further states, from −171 up.", "Band gap (r²SCAN+D4): 0.74 eV, from the top of the valence bands at Γ in the spin of the positive moments to the bottom of the conduction bands at Γ in the other. The least direct gap within one spin is 1.23 eV, at Γ."]}, "run_times": {"this_calculation": ["The learned potential PET-OMat, first guess at the structure, which DFT may not use (14 atoms): 10 s on 4 vCPUs (AMD EPYC).", "r²SCAN+D4 single point, 12 runs: from 5 s (14 atoms, 72 k-points, light settings) to 22 s (28 atoms, 36 k-points, spin-polarised, light settings) on 4 vCPUs, summing to 2.6 min.", "r²SCAN+D4 single point, 7 runs (spin-polarised): from 10 s (14 atoms, 384 k-points) to 18 s (14 atoms, 300 k-points) on 16 vCPUs, summing to 96 s.", "r²SCAN+D4 relaxation, 2 runs (14 atoms, 5×5×5 k-mesh, spin-polarised): 9 s (7 steps) and 44 s (6 steps) on 16 vCPUs.", "r²SCAN+D4 single point with band energies, 2 runs (14 atoms, 300 k-points, spin-polarised): 6 s (bands at 4 k-points) and 13 s (bands at 154 k-points) on 16 vCPUs.", "Together these used 56 vCPU-minutes."]}}